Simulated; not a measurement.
{"formula": "Ti3PtO", "space_group": "I4/mcm", "property": "relaxed structure and formation energy", "method": {"name": "r²SCAN", "program": "dft", "known_error": "On compounds other than oxides and halides in our tests, it missed measured formation enthalpies by 0.06 eV per atom and volumes by 1.6% on average. Its competing phases and elements may have used any of our builds. Put on one zero, their energies agreed within 0.13 meV per atom in nine of ten, but about one magnetic run in fifty ended in another state."}, "notes": ["A learned potential took the relaxation's first steps, and DFT finished it. No distortion of lower symmetry was looked for, except any that an order of spins or orbitals brings, so the crystal may be unstable against one.", "The values with spin–orbit coupling rest on a further run, with no atom moved and the spins started along c. All the others leave it out.", "The hull is built from a list of measured and predicted phases of these elements, in the same method. Most of those were relaxed by a learned potential and then loosely by DFT, which in a few left the potential's cell as it was.", "In our tests the cohesive energies of 22 transition metals missed by 0.4 eV per atom on average, and a compound carries its elements' errors in proportion.", "The states at the Fermi level are averaged over about 0.1 eV.", "A label such as Ti1 counts that element's sites, in the structure's order.", "The formation energy is relative to ω-Ti (lower in r²SCAN than its usual form), fcc Pt and O₂ molecules."], "caution": "Some of these results are doubtful; see the notes after them.", "values": {"formation_energy_eV_per_atom": -1.635, "energy_above_hull_meV_per_atom": 0, "cohesive_energy_eV_per_atom": 6.15, "band_gap_eV": 0.0, "states_at_fermi_level_per_eV_per_atom": 0.71, "unenhanced_sommerfeld_coefficient_mJ_per_K2_per_mol_of_atoms": 1.67, "density_g_per_cm3": 8.67, "volume_Å3_per_atom": 13.58, "magnetic_order": "ferromagnetic", "kind_of_order_is_decided_in_this_method": true, "net_moment_μB_per_formula_unit": 1.06, "formation_energy_with_spin_orbit_eV_per_atom": -1.636, "band_gap_with_spin_orbit_eV": 0.0, "states_at_fermi_level_with_spin_orbit_per_eV_per_atom": 0.76, "dimensions_of_bonding": 3, "is_polar": false, "nearest_neighbours_Å": {"Ti–O": 2.04, "Ti–Pt": 2.69}, "neighbours": {"Ti1": "2 O at 2.10 Å (180° apart), 4 Pt at 2.84 Å and 8 Ti at 2.93 Å", "Ti2": "2 O at 2.04 Å (161° apart), 4 Pt (2 at 2.69 and 2 at 3.15 Å) and 9 Ti (4 at 2.88, 4 at 2.93 and 1 at 3.34 Å)", "Pt": "12 Ti (4 at 2.69, 4 at 2.84 and 4 at 3.15 Å)", "O": "6 Ti (4 at 2.04 and 2 at 2.10 Å) [OTi₆ octahedron]"}, "lowest_mixture_of_other_formulas": [{"formula": "Ti4Pt2O", "space_group": "Fd-3m", "share_of_atoms": 0.7, "formation_energy_eV_per_atom": -1.473, "structure_is_by_analogy": true}, {"formula": "Ti2O", "space_group": "Pnnm", "share_of_atoms": 0.3, "formation_energy_eV_per_atom": -1.986, "structure_is_by_analogy": true}], "energy_above_that_mixture_meV_per_atom": -8}, "structure": {"cell": {"a": 5.682, "c": 8.415}, "sites": [["Ti", "4a", 0, 0, 0.25], ["Ti", "8h", 0.2077, 0.7077, 0], ["Pt", "4b", 0, 0.5, 0.25], ["O", "4c", 0, 0, 0]], "relaxed_in": "r²SCAN", "before_relaxation": {"source": "a calculated one, made by putting other elements into a structure from the Materials Project or the Crystallography Open Database and relaxing it with the learned potential PET-OMat", "space_group": "I4/mcm", "cell": {"a": 5.716, "c": 8.429}, "sites": [["Ti", "4a", 0, 0, 0.25], ["Ti", "8h", 0.2043, 0.7043, 0], ["Pt", "4b", 0, 0.5, 0.25], ["O", "4c", 0, 0, 0]]}}, "notes_on_the_results": {"notes": ["Another structure of this formula, one built by analogy with a form of Ti₃PtN, in space group R-3c, lies 2 meV per atom above the crystal, which counts as a tie, and has nearly the same volume.", "DFT often gives a metal weak moments that the real one lacks, so this one's may not be real."]}, "run_times": {"relaxation_and_ground_state": ["r²SCAN single point (10 atoms, 75 k-points, spin-polarised): 8 s on 4 vCPUs (Intel Xeon Platinum 8488C).", "r²SCAN single point (10 atoms, 9×9×9 k-mesh, spin-polarised): 9 s on 16 vCPUs (AMD EPYC).", "r²SCAN relaxation, 2 runs (10 atoms, 7×7×7 k-mesh, spin-polarised, 6 steps): 35 to 36 s each on 4 vCPUs (Intel Xeon 6975P-C).", "r²SCAN single point, 10 runs (10 atoms, light settings): from 8 s (7×7×7 k-mesh) to 47 s (7×7×7 k-mesh, spin-polarised) on 4 vCPUs (AMD EPYC), summing to 4.0 min.", "r²SCAN single point, 10 runs (spin-polarised): from 11 s (10 atoms, 720 k-points) to 35 s (20 atoms, 150 k-points, light settings) on 16 vCPUs (AMD EPYC), summing to 3.7 min.", "r²SCAN relaxation (20 atoms, 360 k-points, spin-polarised, 5 steps): 93 s on 16 vCPUs (AMD EPYC).", "r²SCAN single point with band energies (10 atoms, 720 k-points, bands at 153 k-points, spin-polarised): 19 s on 16 vCPUs (AMD EPYC).", "r²SCAN single point with density of states (10 atoms, 5×5×5 k-mesh, 10×10×10 k-mesh for the density of states, spin-polarised): 14 s on 16 vCPUs (AMD EPYC).", "r²SCAN+SOC single point with density of states (10 atoms, 5×5×5 k-mesh, 10×10×10 k-mesh for the density of states): 29 s on 16 vCPUs (AMD EPYC).", "Together these used 2.1 vCPU-hours."]}}